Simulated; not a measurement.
{"formula": "GaAlTe3", "space_group": "Cc", "property": "point defect", "of": {"defect": "Si on Al's site"}, "method": {"name": "DD-RSH-CAM supercell at one k-point, with the atoms held where r²SCAN+rVV10 left them after a search in PBEsol, and corrected for its size", "program": "VASP 6.6.1, with our DFT code for the band gap and the permittivities, and pydefect 0.10.1 for the correction", "known_error": "Seventeen donors' levels were 0.19 eV from measured ones on average, but the six deeper than 0.1 eV were 0.4 off and the worst 1.7."}, "notes": ["Charges from +1 to −1 were calculated, in a supercell of 50 atoms whose images lie 11.7 Å apart. There, at one mean-value k-point, away from Γ, VASP relaxed twelve defect structures with PBEsol, and then, with r²SCAN+rVV10, the best at each charge that the defect held. A relaxation stops, often at its first step in the second functional, once it is predicted to gain under 4 meV more in the first or 8 meV in the second, and that gain is counted. One that runs out of steps may have up to 50 meV left. The size correction (after Kumagai and Oba) uses a static permittivity of 10.7 to 13.4 by axis.", "Only the nearest neighbours are listed, so longer bonds may be left out.", "The remaining notes are on the crystal's structure and ground state.", "Without spin–orbit coupling, a narrow gap in r²SCAN+rVV10 of a compound of Sb, Te, Hg or Tl can be too wide as well as too narrow.", "With spin–orbit coupling a gap in r²SCAN+rVV10 is usually too narrow, so it needn't be nearer the real one than the gap without."], "structure": {"cell": {"a": 7.243, "b": 12.686, "c": 7.218, "beta": 108.55}, "sites": [["Ga", "4a", 0, 0.2505, 0], ["Al", "4a", 0.0284, 0.0866, 0.5042], ["Te", "4a", 0.3623, 0.4225, 0.6183], ["Te", "4a", 0.3894, 0.2375, 0.1119], ["Te", "4a", 0.3994, 0.083, 0.6456]], "relaxed_in": "r²SCAN+rVV10", "starting_structure": "a calculated one, made by putting other elements into a structure from the Materials Project or the Crystallography Open Database and relaxing it with the learned potential PET-OMat"}, "values": {"host_band_gap_eV": 1.6, "stable_charges": [1, -1], "transition_levels": [{"charges": "+1/-1", "above_valence_band_eV": 1.13, "below_conduction_band_eV": 0.47}]}, "ground_state": {"method": "r²SCAN+rVV10", "program": "our DFT code", "energy_above_hull_meV_per_atom": 2, "magnetic_order": "none"}, "notes_on_the_results": {"notes": ["VASP then ran DD-RSH-CAM on three of the defect's structures and on the perfect cell, with the atoms held. Those are the states that were stable in r²SCAN or might become so, and the hybrid hasn't tested any other charge. The valence-band top is the perfect cell's highest level, moved by r²SCAN's step from its k-point to the true top, and the gap of 1.6 eV is DD-RSH-CAM's by our DFT code. These values leave out spin–orbit coupling, which narrows the ground state's gap by 0.15 eV. DD-RSH-CAM's share of exact exchange falls from 100% at short range to 12% at long range, which is the inverse of the crystal's electronic permittivity, and is half way between at 0.4 Å.", "As the Fermi level rises through the gap, the defect's charge goes from +1 to −1. (+1/−1) lies 1.13 eV above the valence-band top and 0.47 eV below the conduction-band bottom. It takes more than one electron at once (negative U), and there the charge 0 lies 0.14 eV higher.", "Counting from the valence-band top, the study from r²SCAN+rVV10's energies, in HSE06's gap of 1.4 eV, has (+1/−1) at 1.02 eV. That puts (+1/−1) 0.38 eV below HSE06's conduction-band bottom.", "At a charge of +1, it has 4 Te at 2.47 to 2.60 Å, where Al had 4 Te at 2.55 to 2.66 Å. At a charge of −1, it has 3 Te at 2.56 to 2.75 Å and 1 Al at 2.89 Å, where Al had 4 Te at 2.55 to 2.66 Å (of which 1 Te is now 4.37 Å away), and lies 1.9 Å off the site."]}, "run_times": {"this_property": ["Our DFT code, r²SCAN DFPT permittivity and Born charges with their ground state (10 atoms, 80 k-points, 7×7×7 k-mesh for the density and further k-points of its own for the field's response): 2.1 min on 16 vCPUs (AMD EPYC).", "Our DFT code, RPA@r²SCAN dielectric matrix at one q-point with its ground state (10 atoms, 3 k-points, 1,311 empty bands, 150 eV screening cutoff): 53 s on 16 vCPUs (Intel Xeon).", "Our DFT code, DD-RSH-CAM single point (10 atoms, 60 k-points): 3.5 min on 16 vCPUs (Intel Xeon).", "Our DFT code, DD-RSH-CAM's screened stand-in single point with band energies (10 atoms, 60 k-points, bands at 4 k-points): 6.4 min on 16 vCPUs (Intel Xeon).", "Our DFT code, r²SCAN single point, 2 runs (10 atoms): 13 s (36 k-points) and 28 s (5×5×5 k-mesh) on 4 vCPUs.", "Our DFT code, r²SCAN single point with band energies (10 atoms, 36 k-points, bands at 79 k-points): 13 s on 16 vCPUs (AMD EPYC).", "Our DFT code, r²SCAN single point with band energies, 3 runs (10 atoms, 36 k-points): from 18 s (bands at 10 k-points) to 29 s (bands at 45 k-points) on 4 vCPUs (AMD EPYC), summing to 69 s.", "Our DFT code, HSE06 single point with band energies (10 atoms, 60 k-points, bands at 4 k-points): 3.8 min on 16 vCPUs (Intel Xeon).", "Our DFT code, r²SCAN single point with band energies (10 atoms, 4×4×4 k-mesh, bands at 4 k-points): 19 s on 4 vCPUs (Intel Xeon).", "Our DFT code, r²SCAN DFPT Γ-point phonons, permittivity and Born charges with their ground state (10 atoms, 80 k-points, 7×7×7 k-mesh for the density and further k-points of its own for the field's response): 6.0 min on 16 vCPUs (Intel Xeon).", "pydefect, finite-size charge corrections, 17 runs: 2 to 3 s each on 4 vCPUs, summing to 42 s.", "Its runs, timed or not, include those on the perfect crystal, and the semilocal search for the defect's structures."]}}